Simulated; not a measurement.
{"step": "TiCpCl2* → TiCpCl* + Cl*", "abbreviations": {"Cp": "cyclopentadienyl, C5H5"}, "face": "Ti₅Si₃(0001)", "about": "Part of a network of reactions for the thermal atomic layer deposition of Ti5Si3 on itself. The slab was cut from the crystal at rev-vdW-DF2's lattice (a = 7.444, c = 5.105 Å), and is 7.7 Å thick, with its lowest 53% of atoms held and Si and Ti outermost. In rev-vdW-DF2 it had the lowest surface energy of 13 endings of 3 low-index faces that aren't polar, each in its smallest cell, at chemical potentials midway between those of the film's equilibria with its two neighbouring solids. It's a magnet in rev-vdW-DF2, with up to 0.3 μB on an atom, and the learned potentials that proposed its structures take no spin. In rev-vdW-DF2's tests of this slab with Cl, CO and an adatom, a finer k-mesh than the energies' moved an energy of adsorption by up to 0.005 eV (0.2%), and more held layers by 0.08 eV (3.8%), where the percentages are of those energies' mean size. The moments lie in the slab's held underside, and the calculated crystal has none. They vary by a few μB a cell with the method and the k-mesh, at little cost in energy. r²SCAN+rVV10 would make the clean slab a stronger magnet, and 10 meV an atom lower than without spin, but that state isn't used.", "method": "Plane-wave PAW DFT in our DFT code. rev-vdW-DF2 made the structures and vibrations, from starts that learned potentials proposed, and r²SCAN+rVV10, optB88-vdW and RPBE are single points on those structures. optB88-vdW is close kin to rev-vdW-DF2, so their agreement shows little, and RPBE has no dispersion, so it binds large fragments too weakly. A star marks what is adsorbed. Each fragment is alone in its cell on a clean face, where a film that grows is crowded and rough. Energies are electronic, with no zero-point energy unless they say so. The slab is Ti54Si36, with its lowest 48 atoms held, in a cell of 1.44 nm² by 25 Å, with a dipole correction. Its k-mesh is 2×2 shifted for structures and 3×3 shifted for energies, which are extrapolated from a Gaussian smearing of 0.2 eV. Each energy had a search for lower electronic states. rev-vdW-DF2's also tested for a magnet, and the other methods have spin only where it found one. Wavenumbers are with the slab held still, so by the reduced mass the stretch of a bond to one of its atoms is too low, by up to about half where that atom is much the lighter. Reactants and products are each at their lowest found, and apart, from runs that aren't among those timed here. Atoms count as bonded within 1.22 times the sum of their covalent radii plus 0.1 Å, and hollows of different stacking aren't told apart.", "search": "The learned potential PET-MAD began 18 scans and 40 guesses with the bonds half made, and refined the lowest, which it also tried at 24 other places. Another learned potential climbed from 32 copies of the lowest tops. DFT tried 4 of the lowest paths, and a lower one may exist. Moves between sites and conformers are taken to be faster than the step. One calculator jumped between all these structures, which is the likely cause of any warning on its trajectory's energy.", "known_errors": ["Against 15 barriers of small molecules on Ru, Rh, Ir and NiAl, derived from measurements (three are those of functionals that match molecular beams, one of them RPBE), the mean absolute error was 0.41 eV (46% of the mean size) in rev-vdW-DF2, 0.50 (55%) in r²SCAN+rVV10, 0.35 (39%) in optB88-vdW and 0.16 (18%) in RPBE. On average rev-vdW-DF2 put the 7 from the gas 0.56 eV (77%) too low, the 5 splittings on the surface 0.29 eV (31%) too low and the 3 recombinations 0.28 eV (22%) too high. In rev-vdW-DF2, 29 differences between them of over 0.2 eV (0.87 on average) were 58% off, and 86% had the right sign. So rev-vdW-DF2 missed our pass mark (0.2 eV and 25%, with differences under 50% off and 85% right in sign). RPBE met it. Trends between faces are barely tested. No measured case had a halogen, a precursor or a large ligand, or was on Mo or a silicide.", "In all 26 whole reactions that were checked against tabulated enthalpies (of metal halides, carbonyls and RuO₄), all four methods put the way from the gaseous precursor to the film too far uphill, by a mean 1.6 to 1.9 eV a molecule (47% to 57% of the mean size). Their spread doesn't show this error, and how it's shared among the steps is unknown.", "A random 162 steps were searched again on PET-MAD alone, about three times as hard and from another seed. In rev-vdW-DF2 its top was over 0.1 eV lower (about 14% of a typical barrier) in 24, and that much higher in 11. Only 10 of the lower ones were converged saddles that lead to the products, and those were at most 0.5 eV lower.", "As a test of the program alone, VASP made r²SCAN+rVV10 single points on the same structures for 1099 steps of smaller fragments without spin. Its barriers differed from our DFT code's by a mean 0.004 eV (0.6% of their mean size), and by at most 0.03."], "outcome": "The top is a saddle that was converged on DFT's forces, with a negative curvature along its mode. DFT relaxations from its two sides gave the structures before and after it. Those could stop at 0.05 eV/Å, so either may be a shelf and no true minimum.", "top_above_the_reactants_eV": {"rev-vdW-DF2": 0.41, "r²SCAN+rVV10": 0.35, "optB88-vdW": 0.37, "RPBE": 0.35, "range": "0.06 eV, 16% of their mean size (0.06 eV without RPBE)"}, "reaction_energy_eV": {"rev-vdW-DF2": -0.6, "r²SCAN+rVV10": -0.71, "optB88-vdW": -0.6, "RPBE": -0.51, "range": "0.20 eV, 33% of their mean size (0.11 eV without RPBE)", "signs": "agree"}, "rates": {"about": "By transition-state theory, at kT/h over the highest in free energy of the top and the two sides, with no tunnelling, diffusion or count of equivalent paths. Where two fragments meet, a constant is per site, and is to be multiplied by both coverages. The adsorbate's atoms vibrate harmonically on a rigid slab, with imaginary modes and those under 50 cm⁻¹ raised to that, which understates the entropy of what is loosely bound.", "°C": [200, 300, 400], "forward": {"rev-vdW-DF2_zero_point_change_to_the_top_eV": -0.06, "rev-vdW-DF2_prefactor_over_the_top_at_300_°C_per_s": "2.9e+12", "log10_rate_constant_per_s": {"rev-vdW-DF2": [8.7, 9.4, 9.9], "r²SCAN+rVV10": [9.4, 10.0, 10.4], "optB88-vdW": [9.1, 9.8, 10.2], "RPBE": [9.4, 10.0, 10.4], "range": [0.7, 0.6, 0.5], "range_without_RPBE": [0.7, 0.6, 0.5]}}, "backward": {"rev-vdW-DF2_zero_point_change_to_the_top_eV": -0.03, "rev-vdW-DF2_prefactor_over_the_top_at_300_°C_per_s": "1.5e+13", "log10_rate_constant_per_s": {"rev-vdW-DF2": [2.6, 4.5, 5.8], "r²SCAN+rVV10": [2.2, 4.1, 5.5], "optB88-vdW": [3.1, 4.9, 6.2], "RPBE": [4.4, 6.0, 7.1], "range": [2.2, 1.9, 1.6], "range_without_RPBE": [0.9, 0.8, 0.7]}}}, "in_rev-vdW-DF2": {"apart": {"TiCpCl2*": "Ti to 3 Si and 4 Ti; C to 1 Ti (×3); C to 2 Ti (×2); Cl to 1 Ti (×2)", "TiCpCl*": "Ti to 2 Si and 3 Ti; C to 1 Ti (×2); C to 3 Ti; H to 1 Ti; Cl to 1 Ti", "Cl*": "Cl to 3 Ti"}, "along_the_path": {"before": {"eV_against_the_top_on_the_structures_mesh": -0.36, "parting_Ti1–Cl12_Å": 2.51, "bonded": "Ti to 2 Si and 3 Ti; C to 1 Ti (×2); C to 3 Ti; Cl to 1 Ti (×2)"}, "top": {"eV_against_the_top_on_the_structures_mesh": 0.0, "parting_Ti1–Cl12_Å": 3.27, "bonded": "Ti to 3 Si and 4 Ti; C to 1 Ti (×2); C to 3 Ti; Cl to 1 Ti (×2)"}, "after": {"eV_against_the_top_on_the_structures_mesh": -0.87, "parting_Ti1–Cl12_Å": 4.61, "bonded": "Ti to 3 Si and 3 Ti; C to 1 Ti (×2); C to 3 Ti; Cl to 3 Ti; Cl to 1 Ti"}}, "at_the_top": {"bonds_to_the_slab_Å": {"Ti1–Si(s)": [2.58, 2.65, 3.13], "Ti1–Ti(s)": [2.67, 2.92, 3.29, 3.31], "C6–Ti(s)": [2.25], "C8–Ti(s)": [2.34, 2.44, 2.57], "C10–Ti(s)": [2.24], "Cl12–Ti(s)": [2.34], "Cl13–Ti(s)": [2.48]}, "own_bonds_Å": {"Ti1–C2": 2.27, "C2–C4": 1.42, "C4–C6": 1.4, "C6–C8": 1.49, "Ti1–C10": 2.45, "C2–C10": 1.47, "C8–C10": 1.54, "Ti1–Cl13": 2.47}, "bader_charge_e": -1.24, "bader_charges_e": {"Ti1": 1.31, "C2": -0.26, "C4": -0.01, "C6": -0.25, "C8": -0.45, "C10": -0.37, "Cl12": -0.67, "Cl13": -0.68}, "work_function_eV": {"clean": 4.54, "with_it": 4.37}, "d_band_centre_of_the_bonded_atoms_when_clean_eV": 0.99, "moment_of_the_cell_μB": {"clean": 2.07, "with_it": 0.11}, "largest_move_of_a_slab_atom_Å": 0.33, "wavenumbers_cm-1": "96i 72 85 103 121 151 161 188 201 230 244 256 279 293 315 521 533 557 629 720 760 799 860 880 911 983 993 1041 1051 1099 1207 1269 1357 1396 2624 2973 2998 3019 3108", "structure_Å": "Ti1 0.00 0.00 1.37; C2 1.14 -1.21 2.91; H3 0.59 -0.76 3.74; C4 2.56 -1.30 2.91; H5 3.22 -0.61 3.43; C6 2.99 -2.38 2.14; H7 3.99 -2.82 2.24; C8 1.82 -3.12 1.57; H9 1.76 -4.19 1.91; C10 0.62 -2.28 2.04; H11 -0.28 -2.83 2.35; Cl12 1.47 2.82 2.14; Cl13 -1.90 1.15 2.43; Ti(s) -0.18 0.31 -1.28; Ti(s) 2.00 2.21 -0.06; Ti(s) 0.43 -2.43 -0.18; Ti(s) -2.75 1.29 0.11; Si(s) 2.01 -0.38 -0.21; Si(s) -1.93 -1.13 -0.06; Si(s) -0.56 2.60 -0.30; Ti(s) 3.53 -2.43 -0.04; Ti(s) 1.97 -5.04 -0.14"}}, "doubts": ["Some of these results are doubtful; see the notes after them."], "notes_on_the_results": {"doubts": ["TiCpCl2* has no spin in r²SCAN+rVV10, which would make the slab a stronger magnet. Its energy includes rev-vdW-DF2's change with spin less the clean slab's, of -0.05 eV.", "TiCpCl2* had the program's warning on its electronic state: unconfirmed state.", "TiCpCl2* has a ring that lies on the slab, and holds its Ti by only one carbon, so it's well on the way to splitting.", "TiCpCl* has no spin in r²SCAN+rVV10, which would make the slab a stronger magnet. Its energy includes rev-vdW-DF2's change with spin less the clean slab's, of -0.04 eV.", "TiCpCl* had the program's warning on its electronic state: unconfirmed state.", "Cl* has no spin in r²SCAN+rVV10, which would make the slab a stronger magnet. Its energy includes rev-vdW-DF2's change with spin less the clean slab's, of -0.03 eV.", "Cl* had the program's warning on its electronic state: unconfirmed state.", "The top has no spin in r²SCAN+rVV10, which would make the slab a stronger magnet. Its energy includes rev-vdW-DF2's change with spin less the clean slab's, of -0.02 eV.", "The top had the program's warning on its electronic state: changed order, unconfirmed state."]}, "run_times": ["a search for a fragment's poses with the learned potential PET-MAD (103 atoms): 712 s on 16 vCPUs (AMD EPYC).", "a search for a step's saddles with the learned potential PET-MAD (103 atoms): 670 s on 16 vCPUs (Intel Xeon).", "rev-vdW-DF2 search for a saddle and its ends in our DFT code, with the learned potential PET-MAD choosing the steps, 2 runs (103 atoms): 1,950 to 3,037 s each on 16 vCPUs (AMD EPYC, Intel Xeon).", "rev-vdW-DF2 relaxation of a slab in our DFT code (90 atoms): 360 s on 16 vCPUs (AMD EPYC).", "rev-vdW-DF2 single point on a slab in our DFT code, with a search for lower electronic states, 4 runs (90 to 103 atoms): 38 to 9,352 s each on 16 vCPUs (AMD EPYC, Intel Xeon).", "r²SCAN+rVV10 single point on a slab in our DFT code, with a search for lower electronic states, 2 runs (90 to 103 atoms): 276 to 334 s each on 16 vCPUs (Intel Xeon).", "optB88-vdW single point on a slab in our DFT code, with a search for lower electronic states (90 atoms): 889 s on 16 vCPUs (AMD EPYC).", "RPBE single point on a slab in our DFT code, with a search for lower electronic states (90 atoms): 1,175 s on 16 vCPUs (AMD EPYC).", "searches for saddles and their ends with a learned potential, and not DFT (103 atoms): 39 s on one shared H100.", "rev-vdW-DF2 single point on a slab in our DFT code, with a search for lower electronic states (103 atoms): 1,308 s on 32 vCPUs (AMD EPYC).", "optB88-vdW single point on a slab in our DFT code, with a search for lower electronic states (103 atoms): 840 s on 32 vCPUs (AMD EPYC).", "RPBE single point on a slab in our DFT code, with a search for lower electronic states (103 atoms): 686 s on 32 vCPUs (AMD EPYC).", "rev-vdW-DF2 force constants of an adsorbate by finite differences in our DFT code, 3 runs (103 atoms): 902 to 2,176 s each on 16 vCPUs (AMD EPYC, Intel Xeon)."]}